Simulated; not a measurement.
{"series": "Water molecules in amorphous In–Ga–Zn oxide (In:Ga:Zn = 3:1:2)", "what_changes": "the site", "about": "These values are gathered from the members' own records, and the series may have further members that aren't given here. A pair of members is compared in the methods that have both. The methods disagree on it if two put it in opposite orders, each by more than any stated margin, and it's otherwise too close to tell if one is within that margin. Signs are counted likewise. A percentage is null where the mean size is within the margin. Agreement between methods doesn't show that they're right.", "quantities": [{"quantity": "the formation energy at charge 0, as two hydroxyls, in eV", "methods_and_checks": ["Plane-wave PAW DFT in our DFT code, in periodic amorphous cells of about 72 metal atoms that a learned potential quenched and r²SCAN relaxed. r²SCAN found the structures, and the hybrids are single points there. DD-PBE0 has 1/ε∞ of exact exchange, and HISS is a double range-separated hybrid. Each site is an O that was chosen beside its cell's widest void. \"HSE06, relaxed\" is no single point, but has each structure converged again in HSE06. At each charge DFT relaxed starting structures about the site. Where a first round of those gave a form of the wanted sort, with an even number of electrons, a learned potential proposed more. The lowest form of that sort was taken, which needn't be the lowest in the cell. Where hops were searched, it then settled, step by step, into any lower minimum that it reaches with its charge kept, either over less than 0.2 eV or, if that minimum is no hop away, by a way no higher than its lowest hop. The film wasn't annealed about it. Only the neutral molecule was searched, whole or split into two hydroxyls. For those, each H in turn was also tried on every O within 6 Å of the chosen one, so they needn't be neighbours. The first starts lay within about 3.5 Å of the chosen O, and were followed wherever they relaxed to. No dispersion correction was added, which would lower a molecule's energy in the film. Its turning and rattling are treated as harmonic vibrations, which is crude in a wide void. A formation energy counts from the free molecule at rest. A site that has no such form, as one that traps nothing, has no value. At 30 sites of ten such defects in three compositions, r²SCAN's search was repeated with up to twice the starts and other random shakes. Of their 55 forms, 51 kept their energy within 0.05 eV. The other four differed by 0.3 to 0.5 eV (20 to 35% of r²SCAN's mean gap), two each way, so a search can miss a lower form. In cells four times as large, relaxed again in r²SCAN at the lower cutoff and with no new search, 55 formation energies moved by 0.13 eV, and 39 levels by 0.12 (root mean squares; both about 9% of that gap). Those of charged added O, of two holes and of two trapped electrons moved by up to 0.5. At the same structures, 16 r²SCAN levels differed in VASP by 0.04 eV, and 47 formation energies by 0.08 (root mean squares; 3 and 6% of that gap). No energy or level of this defect in an amorphous film was compared with a measurement, so those and their trends with composition are unchecked. In crystals, the enthalpies of making Zn(OH)₂, GaOOH and In(OH)₃ from their metals' oxides and water vapour were compared with measured ones, at 298 K and with r²SCAN's harmonic modes. HSE06's were 20% off (0.14 eV for each H₂O; a root mean square), within our bar of 0.2 eV, DD-PBE0's 19%, HISS's 18% and r²SCAN's 6%. HSE06's changes between metals were off by 97% of the measured changes (0.2 eV), which misses our bar of 50%, mostly as it binds GaOOH's water too weakly. The other hybrids' were about as far off, and r²SCAN's by 25%."], "members": [{"member": "cell 1, site 106", "r²SCAN": -0.8, "HSE06": -0.56, "DD-PBE0": -0.6, "HISS": -0.85, "HSE06, relaxed": -0.58}, {"member": "cell 2, site 152", "r²SCAN": -0.75, "HSE06": -0.39, "DD-PBE0": -0.4, "HISS": -0.29, "HSE06, relaxed": -0.34}, {"member": "cell 3, site 96", "note": "Its defect led to a lower form of the cell.", "r²SCAN": -1.49, "HSE06": -1.32, "DD-PBE0": -1.35, "HISS": -1.6, "HSE06, relaxed": -1.31}, {"member": "cell 4, site 153", "r²SCAN": -1.41, "HSE06": -1.19, "DD-PBE0": -1.24, "HISS": -1.55, "HSE06, relaxed": -1.17}, {"member": "cell 5, site 86", "r²SCAN": -1.32, "HSE06": -0.86, "DD-PBE0": -0.89, "HISS": -0.95, "HSE06, relaxed": -0.87}, {"member": "cell 6, site 90", "r²SCAN": -1.0, "HSE06": -0.72, "DD-PBE0": -0.74, "HISS": -0.86, "HSE06, relaxed": -0.74}, {"member": "cell 7, site 144", "r²SCAN": -1.95, "HSE06": -1.69, "DD-PBE0": -1.73, "HISS": -2.01, "HSE06, relaxed": -1.66}], "agreement": {"margin": 0.05, "all methods": {"on_each_member's_sign": {"agree": 7, "disagree": 0}, "on_each_pair's_order": {"agree": 18, "disagree": 0, "too_close_to_tell": 3}}, "HSE06 against r²SCAN": {"on_each_member's_sign": {"agree": 7, "disagree": 0}, "on_each_pair's_order": {"agree": 20, "disagree": 0, "too_close_to_tell": 1}, "mean_difference": 0.284, "mean_absolute_difference_as_percent_of_the_mean_size": 22.8, "mean_absolute_difference_in_changes_between_members_as_percent_of_their_mean_size": 22.1}, "DD-PBE0 against r²SCAN": {"on_each_member's_sign": {"agree": 7, "disagree": 0}, "on_each_pair's_order": {"agree": 20, "disagree": 0, "too_close_to_tell": 1}, "mean_difference": 0.253, "mean_absolute_difference_as_percent_of_the_mean_size": 20.3, "mean_absolute_difference_in_changes_between_members_as_percent_of_their_mean_size": 23.9}, "HISS against r²SCAN": {"on_each_member's_sign": {"agree": 7, "disagree": 0}, "on_each_pair's_order": {"agree": 18, "disagree": 0, "too_close_to_tell": 3}, "mean_difference": 0.0871, "mean_absolute_difference_as_percent_of_the_mean_size": 15.3, "mean_absolute_difference_in_changes_between_members_as_percent_of_their_mean_size": 54.9}, "HSE06, relaxed against r²SCAN": {"on_each_member's_sign": {"agree": 7, "disagree": 0}, "on_each_pair's_order": {"agree": 20, "disagree": 0, "too_close_to_tell": 1}, "mean_difference": 0.293, "mean_absolute_difference_as_percent_of_the_mean_size": 23.5, "mean_absolute_difference_in_changes_between_members_as_percent_of_their_mean_size": 23.0}}}, {"quantity": "the formation energy at charge 0, as a whole molecule, in eV", "methods_and_checks": ["Plane-wave PAW DFT in our DFT code, in periodic amorphous cells of about 72 metal atoms that a learned potential quenched and r²SCAN relaxed. r²SCAN found the structures, and the hybrids are single points there. DD-PBE0 has 1/ε∞ of exact exchange, and HISS is a double range-separated hybrid. Each site is an O that was chosen beside its cell's widest void. \"HSE06, relaxed\" is no single point, but has each structure converged again in HSE06. At each charge DFT relaxed starting structures about the site. Where a first round of those gave a form of the wanted sort, with an even number of electrons, a learned potential proposed more. The lowest form of that sort was taken, which needn't be the lowest in the cell. Where hops were searched, it then settled, step by step, into any lower minimum that it reaches with its charge kept, either over less than 0.2 eV or, if that minimum is no hop away, by a way no higher than its lowest hop. The film wasn't annealed about it. Only the neutral molecule was searched, whole or split into two hydroxyls. For those, each H in turn was also tried on every O within 6 Å of the chosen one, so they needn't be neighbours. The first starts lay within about 3.5 Å of the chosen O, and were followed wherever they relaxed to. No dispersion correction was added, which would lower a molecule's energy in the film. Its turning and rattling are treated as harmonic vibrations, which is crude in a wide void. A formation energy counts from the free molecule at rest. A site that has no such form, as one that traps nothing, has no value. At 30 sites of ten such defects in three compositions, r²SCAN's search was repeated with up to twice the starts and other random shakes. Of their 55 forms, 51 kept their energy within 0.05 eV. The other four differed by 0.3 to 0.5 eV (20 to 35% of r²SCAN's mean gap), two each way, so a search can miss a lower form. In cells four times as large, relaxed again in r²SCAN at the lower cutoff and with no new search, 55 formation energies moved by 0.13 eV, and 39 levels by 0.12 (root mean squares; both about 9% of that gap). Those of charged added O, of two holes and of two trapped electrons moved by up to 0.5. At the same structures, 16 r²SCAN levels differed in VASP by 0.04 eV, and 47 formation energies by 0.08 (root mean squares; 3 and 6% of that gap). No energy or level of this defect in an amorphous film was compared with a measurement, so those and their trends with composition are unchecked. In crystals, the enthalpies of making Zn(OH)₂, GaOOH and In(OH)₃ from their metals' oxides and water vapour were compared with measured ones, at 298 K and with r²SCAN's harmonic modes. HSE06's were 20% off (0.14 eV for each H₂O; a root mean square), within our bar of 0.2 eV, DD-PBE0's 19%, HISS's 18% and r²SCAN's 6%. HSE06's changes between metals were off by 97% of the measured changes (0.2 eV), which misses our bar of 50%, mostly as it binds GaOOH's water too weakly. The other hybrids' were about as far off, and r²SCAN's by 25%."], "members": [{"member": "cell 1, site 106", "r²SCAN": -0.55, "HSE06": -0.23, "DD-PBE0": -0.25, "HISS": -0.38, "HSE06, relaxed": -0.23}, {"member": "cell 2, site 152", "r²SCAN": -0.62, "HSE06": -0.26, "DD-PBE0": -0.27, "HISS": -0.24, "HSE06, relaxed": -0.23}, {"member": "cell 3, site 96", "note": "Its defect led to a lower form of the cell.", "r²SCAN": -0.89, "HSE06": -0.59, "DD-PBE0": -0.61, "HISS": -0.65, "HSE06, relaxed": -0.59}, {"member": "cell 4, site 153", "r²SCAN": -0.34, "HSE06": 0.01, "DD-PBE0": -0.01, "HISS": -0.08, "HSE06, relaxed": 0.02}, {"member": "cell 5, site 86", "r²SCAN": -0.35, "HSE06": -0.04, "DD-PBE0": -0.07, "HISS": -0.23, "HSE06, relaxed": -0.04}, {"member": "cell 6, site 90", "r²SCAN": -0.84, "HSE06": -0.52, "DD-PBE0": -0.53, "HISS": -0.57, "HSE06, relaxed": -0.52}, {"member": "cell 7, site 144", "r²SCAN": -0.75, "HSE06": -0.45, "DD-PBE0": -0.47, "HISS": -0.59, "HSE06, relaxed": -0.43}], "agreement": {"margin": 0.05, "all methods": {"on_each_member's_sign": {"agree": 5, "disagree": 0, "too_close_to_tell": 2}, "on_each_pair's_order": {"agree": 16, "disagree": 1, "too_close_to_tell": 4}}, "HSE06 against r²SCAN": {"on_each_member's_sign": {"agree": 5, "disagree": 0, "too_close_to_tell": 2}, "on_each_pair's_order": {"agree": 18, "disagree": 0, "too_close_to_tell": 3}, "mean_difference": 0.323, "mean_absolute_difference_as_percent_of_the_mean_size": 52.1, "mean_absolute_difference_in_changes_between_members_as_percent_of_their_mean_size": 10.2}, "DD-PBE0 against r²SCAN": {"on_each_member's_sign": {"agree": 6, "disagree": 0, "too_close_to_tell": 1}, "on_each_pair's_order": {"agree": 18, "disagree": 0, "too_close_to_tell": 3}, "mean_difference": 0.304, "mean_absolute_difference_as_percent_of_the_mean_size": 49.1, "mean_absolute_difference_in_changes_between_members_as_percent_of_their_mean_size": 12.0}, "HISS against r²SCAN": {"on_each_member's_sign": {"agree": 7, "disagree": 0}, "on_each_pair's_order": {"agree": 16, "disagree": 1, "too_close_to_tell": 4}, "mean_difference": 0.229, "mean_absolute_difference_as_percent_of_the_mean_size": 36.9, "mean_absolute_difference_in_changes_between_members_as_percent_of_their_mean_size": 38.5}, "HSE06, relaxed against r²SCAN": {"on_each_member's_sign": {"agree": 5, "disagree": 0, "too_close_to_tell": 2}, "on_each_pair's_order": {"agree": 18, "disagree": 0, "too_close_to_tell": 3}, "mean_difference": 0.331, "mean_absolute_difference_as_percent_of_the_mean_size": 53.5, "mean_absolute_difference_in_changes_between_members_as_percent_of_their_mean_size": 13.1}}}, {"quantity": "the energy of the lowest two hydroxyls over the lowest whole molecule's, in eV", "methods_and_checks": ["Plane-wave PAW DFT in our DFT code, in periodic amorphous cells of about 72 metal atoms that a learned potential quenched and r²SCAN relaxed. r²SCAN found the structures, and the hybrids are single points there. DD-PBE0 has 1/ε∞ of exact exchange, and HISS is a double range-separated hybrid. Each site is an O that was chosen beside its cell's widest void. \"HSE06, relaxed\" is no single point, but has each structure converged again in HSE06. At each charge DFT relaxed starting structures about the site. Where a first round of those gave a form of the wanted sort, with an even number of electrons, a learned potential proposed more. The lowest form of that sort was taken, which needn't be the lowest in the cell. Where hops were searched, it then settled, step by step, into any lower minimum that it reaches with its charge kept, either over less than 0.2 eV or, if that minimum is no hop away, by a way no higher than its lowest hop. The film wasn't annealed about it. Only the neutral molecule was searched, whole or split into two hydroxyls. For those, each H in turn was also tried on every O within 6 Å of the chosen one, so they needn't be neighbours. The first starts lay within about 3.5 Å of the chosen O, and were followed wherever they relaxed to. No dispersion correction was added, which would lower a molecule's energy in the film. Its turning and rattling are treated as harmonic vibrations, which is crude in a wide void. A formation energy counts from the free molecule at rest. A site that has no such form, as one that traps nothing, has no value. At 30 sites of ten such defects in three compositions, r²SCAN's search was repeated with up to twice the starts and other random shakes. Of their 55 forms, 51 kept their energy within 0.05 eV. The other four differed by 0.3 to 0.5 eV (20 to 35% of r²SCAN's mean gap), two each way, so a search can miss a lower form. In cells four times as large, relaxed again in r²SCAN at the lower cutoff and with no new search, 55 formation energies moved by 0.13 eV, and 39 levels by 0.12 (root mean squares; both about 9% of that gap). Those of charged added O, of two holes and of two trapped electrons moved by up to 0.5. At the same structures, 16 r²SCAN levels differed in VASP by 0.04 eV, and 47 formation energies by 0.08 (root mean squares; 3 and 6% of that gap). No energy or level of this defect in an amorphous film was compared with a measurement, so those and their trends with composition are unchecked. In crystals, the enthalpies of making Zn(OH)₂, GaOOH and In(OH)₃ from their metals' oxides and water vapour were compared with measured ones, at 298 K and with r²SCAN's harmonic modes. HSE06's were 20% off (0.14 eV for each H₂O; a root mean square), within our bar of 0.2 eV, DD-PBE0's 19%, HISS's 18% and r²SCAN's 6%. HSE06's changes between metals were off by 97% of the measured changes (0.2 eV), which misses our bar of 50%, mostly as it binds GaOOH's water too weakly. The other hybrids' were about as far off, and r²SCAN's by 25%."], "members": [{"member": "cell 1, site 106", "r²SCAN": -0.25, "HSE06": -0.33, "DD-PBE0": -0.35, "HISS": -0.47, "HSE06, relaxed": -0.35}, {"member": "cell 2, site 152", "r²SCAN": -0.14, "HSE06": -0.13, "DD-PBE0": -0.13, "HISS": -0.05, "HSE06, relaxed": -0.11}, {"member": "cell 3, site 96", "note": "Its defect led to a lower form of the cell.", "r²SCAN": -0.61, "HSE06": -0.73, "DD-PBE0": -0.74, "HISS": -0.94, "HSE06, relaxed": -0.71}, {"member": "cell 4, site 153", "r²SCAN": -1.07, "HSE06": -1.21, "DD-PBE0": -1.23, "HISS": -1.48, "HSE06, relaxed": -1.18}, {"member": "cell 5, site 86", "r²SCAN": -0.96, "HSE06": -0.82, "DD-PBE0": -0.81, "HISS": -0.73, "HSE06, relaxed": -0.82}, {"member": "cell 6, site 90", "r²SCAN": -0.15, "HSE06": -0.2, "DD-PBE0": -0.21, "HISS": -0.29, "HSE06, relaxed": -0.22}, {"member": "cell 7, site 144", "r²SCAN": -1.2, "HSE06": -1.24, "DD-PBE0": -1.26, "HISS": -1.42, "HSE06, relaxed": -1.23}], "agreement": {"margin": 0.05, "all methods": {"on_each_member's_sign": {"agree": 6, "disagree": 0, "too_close_to_tell": 1}, "on_each_pair's_order": {"agree": 18, "disagree": 2, "too_close_to_tell": 1}}, "HSE06 against r²SCAN": {"on_each_member's_sign": {"agree": 7, "disagree": 0}, "on_each_pair's_order": {"agree": 19, "disagree": 0, "too_close_to_tell": 2}, "mean_difference": -0.04, "mean_absolute_difference_as_percent_of_the_mean_size": 13.2, "mean_absolute_difference_in_changes_between_members_as_percent_of_their_mean_size": 19.9}, "DD-PBE0 against r²SCAN": {"on_each_member's_sign": {"agree": 7, "disagree": 0}, "on_each_pair's_order": {"agree": 19, "disagree": 0, "too_close_to_tell": 2}, "mean_difference": -0.05, "mean_absolute_difference_as_percent_of_the_mean_size": 15.3, "mean_absolute_difference_in_changes_between_members_as_percent_of_their_mean_size": 21.8}, "HISS against r²SCAN": {"on_each_member's_sign": {"agree": 6, "disagree": 0, "too_close_to_tell": 1}, "on_each_pair's_order": {"agree": 18, "disagree": 2, "too_close_to_tell": 1}, "mean_difference": -0.143, "mean_absolute_difference_as_percent_of_the_mean_size": 37.4, "mean_absolute_difference_in_changes_between_members_as_percent_of_their_mean_size": 49.6}, "HSE06, relaxed against r²SCAN": {"on_each_member's_sign": {"agree": 7, "disagree": 0}, "on_each_pair's_order": {"agree": 19, "disagree": 0, "too_close_to_tell": 2}, "mean_difference": -0.0343, "mean_absolute_difference_as_percent_of_the_mean_size": 13.2, "mean_absolute_difference_in_changes_between_members_as_percent_of_their_mean_size": 18.8}}}]}